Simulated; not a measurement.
{"formula": "Ag2ZnPdF6", "space_group": "P2_1/c", "property": "spin–orbit splittings at the band edges", "method": {"name": "r²SCAN with spin–orbit coupling", "program": "dft", "known_error": "In our tests on 11 semiconductors with no atom heavier than tellurium, r²SCAN's split-off energies were typically 5% under the measured ones (in Carrier and Wei, arXiv:cond-mat/0403409), while its gaps are usually too narrow, and its spin splittings have had only one test against measurement (Sakano et al., arXiv:1205.3005)."}, "notes": ["The bands, and so the gap, were made self-consistent with spin–orbit coupling, with no atom moved.", "The crystal has an inversion, which with time reversal keeps every level twofold, so no band's spins are split.", "Coordinates of k are in the reciprocal axes of the conventional cell.", "The remaining notes are on the crystal's structure and ground state.", "r²SCAN puts Cu's and Ag's filled d levels too high, so such a compound's gap is typically 1 to 2 eV too narrow, and can close."], "values": {"r²SCAN_gap_without_the_coupling_eV": 1.54, "r²SCAN_gap_with_the_coupling_eV": 1.51, "valence_top_at": "Γ", "conduction_bottom_at": "zone-boundary point k = (0, 0.5, 0.5)", "valence_spin_splitting_meV": 0, "valence_spin_splitting_coefficient_α_eV_Å": 0, "conduction_spin_splitting_meV": 0, "conduction_spin_splitting_coefficient_α_eV_Å": 0}, "structure": {"cell": {"a": 4.825, "b": 5.543, "c": 10.47, "beta": 106.77}, "sites": [["Ag", "4e", 0.231, 0.0365, 0.7203], ["Zn", "2a", 0, 0, 0], ["Pd", "2d", 0.5, 0, 0.5], ["F", "4e", 0.1675, 0.2128, 0.419], ["F", "4e", 0.2408, 0.7322, 0.4194], ["F", "4e", 0.2797, 0.0247, 0.1732]], "relaxed_in": "r²SCAN", "starting_structure": "a calculated one from the Alexandria database"}, "ground_state": {"method": "r²SCAN", "program": "dft", "energy_above_hull_meV_per_atom": 16, "magnetic_order": "none"}, "notes_on_the_results": {"notes": ["Without the coupling, neither edge is a threefold level that lies clear of the other bands, so no split-off energy is given."]}, "run_times": {"this_property": ["r²SCAN+SOC single point with band energies (20 atoms, 36 k-points, with a search for the band edges over many further k-points): 20 s on 16 vCPUs (AMD EPYC)."]}}